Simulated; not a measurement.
{"formula": "Pd6Au2Bi", "space_group": "C2/m", "property": "electric field gradients and quadrupole couplings", "method": {"name": "r²SCAN", "program": "our DFT code", "known_error": "These runs use's own PAW data, which differ from the ground state's."}, "notes": ["Spin–orbit coupling is left out, which can move the gradients at and beside Au and Bi. In our tests it moved some heavy elements' by next to nothing, and Bi's in Bi₂Se₃ by over half."], "caution": "Some of these results are doubtful; see the notes after them.", "structure": {"cell": {"a": 8.862, "b": 4.14, "c": 8.489, "beta": 106.48}, "sites": [["Pd", "4i", 0.0104, 0, 0.339], ["Pd", "4i", 0.3392, 0, 0.4462], ["Pd", "4i", 0.3415, 0, 0.1152], ["Au", "4i", 0.3143, 0, 0.7587], ["Bi", "2a", 0, 0, 0]], "relaxed_in": "r²SCAN", "starting_structure": "a calculated one from the Alexandria database"}, "values": {"sites": {"Pd1": {"Vzz_1e21_V_per_m2": 4.33, "asymmetry": 0.06, "isotope": "105Pd", "quadrupole_coupling_size_MHz": 69.1, "highest_NQR_line_MHz": 20.7}, "Pd2": {"Vzz_1e21_V_per_m2": 1.01, "asymmetry": 0.7, "isotope": "105Pd", "quadrupole_coupling_size_MHz": 16.2, "highest_NQR_line_MHz": 4.49}, "Pd3": {"Vzz_1e21_V_per_m2": 3.96, "asymmetry": 0.9, "isotope": "105Pd", "quadrupole_coupling_size_MHz": 63.3, "highest_NQR_line_MHz": 17.0}, "Au": {"Vzz_1e21_V_per_m2": -6.97, "asymmetry": 0.67, "isotope": "197Au", "quadrupole_coupling_size_MHz": 92.2, "highest_NQR_line_MHz": 49.4}, "Bi": {"Vzz_1e21_V_per_m2": -21.5, "asymmetry": 0.55, "Vzz_axis": "at 47° to its shortest bond (to Pd)", "isotope": "209Bi", "quadrupole_coupling_size_MHz": 219, "highest_NQR_line_MHz": 35.6}}}, "ground_state": {"method": "r²SCAN", "program": "our DFT code", "energy_above_hull_meV_per_atom": 48, "magnetic_order": "none"}, "notes_on_the_results": {"notes": ["The gradients are for atoms at rest. Vzz is the tensor's principal value of largest size. A coupling is the size of eQVzz/h, for the isotope's tabulated quadrupole moment Q (Stone, IAEA, INDC(NDS)-0833, 2021, and for Bi arXiv:2503.19488). A site's number counts its element's sites in the structure's order.", "By Löwdin's projections in our DFT code, Bi's p orbital along the axis of Vzz holds 1.05 electrons, and the two across it 1.00 each on average. These counts move charge from anions to cations, so they compare only between sites with like neighbours, and to about 0.03 electron. In our tests an imbalance of under 0.2 electron followed the gradient poorly.", "The gradient at Pd1, Pd2 and Pd3 is what is left of large parts that cancel. In our repeats of gradients over 0.3 × 10²¹ V/m² that passed our other checks, our DFT code's and VASP's sizes differed by over a quarter at 3 of 36 sites of Pd.", "The gradient at Au is less sure than the known error says. Those of linear gold(I) were 11 to 38% too small, and those of square-planar gold(III) up to 1.9 mm/s off, most of all where the measured one is near zero.", "At Pd1, Pd2, Pd3 and Au, a coarser mesh of k-points may change the gradient by up to a quarter, or by 0.04 × 10²¹ V/m² where it is small.", "Where the asymmetry is near 1, Vzz's sign and axis say little."]}, "run_times": {"this_property": ["Our DFT code, r²SCAN single point with electric field gradients (9 atoms, 2,800 k-points): 1.9 min on 16 vCPUs (Intel Xeon).", "Our DFT code, r²SCAN single point with electric field gradients on a coarser k-mesh as a check (9 atoms, 1,296 k-points): 3.4 min on 4 vCPUs (Intel Xeon).", "Our DFT code, r²SCAN single point (9 atoms, 576 k-points): 20 s on 16 vCPUs (Intel Xeon).", "Together these used 49 vCPU-minutes."]}}